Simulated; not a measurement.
{"formula": "NbRu5Ga4", "space_group": "P4/mmm", "property": "orbital make-up of the electronic states", "method": {"name": "r²SCAN, with Löwdin's projections of the states", "program": "our DFT code", "known_error": "In our tests on 61 crystals, our DFT code and VASP agreed within 0.05 eV on a centre and 1 point on a share nine times in ten, but another choice of orbitals often changes a share by 10 to 60% of itself, and typically moves a centre by 0.1 eV, or by 0.3 for an early metal's d and 0.7 for a metal's p."}, "notes": ["Our DFT code projects the states on free atoms' orbitals, made orthogonal by Löwdin's method, and our own script averages over energy, so counts and shares are approximate.", "A shell's centre is the mean energy of the middle 80% of its filled states, over all its element's atoms, and its marks are the means around their 10% and 90% points. Its count includes its share of the bonds, so a formally empty shell has one too.", "Energies are from the Fermi level, and states are counted down to −12 eV, or −17 for Nb 4d, Ga 4s and Ga 4p. A shell may have gaps between its marks, so its centre is a mean and needn't be a level. Weight in a distant band can pull a mark far out, and the centre too.", "Densities of states are of both spins, and are converged to about 5%, except beside narrow peaks and in dips. Those at the Fermi level are averaged over about 0.1 eV, so beside a steep edge they take in its tail.", "The rest of the states lies in shells that aren't named, such as most elements' outer s, or in no orbital, as between the atoms. Most metals' empty p shells aren't projected on, so their neighbours' counts and shares take in part of that weight."], "caution": "The crystal's structure or ground state is in some doubt; see the notes after the results.", "structure": {"cell": {"a": 3.065, "c": 14.905}, "sites": [["Nb", "1a", 0, 0, 0], ["Ru", "1d", 0.5, 0.5, 0.5], ["Ru", "2h", 0.5, 0.5, 0.1033], ["Ru", "2h", 0.5, 0.5, 0.3008], ["Ga", "2g", 0, 0, 0.2076], ["Ga", "2g", 0, 0, 0.4018]], "relaxed_in": "r²SCAN", "starting_structure": "a calculated one from the Alexandria database"}, "values": {"filled_shells": {"Nb 4d": {"electrons_per_atom": 3.9, "centre_eV": -3.57, "lower_mark_eV": -5.2, "upper_mark_eV": -1.5}, "Ru 4d": {"electrons_per_atom": 7.4, "centre_eV": -2.35, "lower_mark_eV": -5.0, "upper_mark_eV": -0.5}, "Ga 4s": {"electrons_per_atom": 1.0, "centre_eV": -7.48, "lower_mark_eV": -9.5, "upper_mark_eV": -4.4}, "Ga 4p": {"electrons_per_atom": 2.0, "centre_eV": -3.96, "lower_mark_eV": -7.9, "upper_mark_eV": -1.2}}, "states_at_the_fermi_level_per_eV_per_atom": 0.57, "mean_states_per_eV_per_atom_in_ranges_from_the_fermi_level": {"−1.5 to 0 eV": 1.0, "−0.3 to 0 eV": 0.7, "0 to 0.3 eV": 0.39, "0 to 1.5 eV": 0.42}, "shares_at_the_fermi_level_percent": {"Ru 4d": 83, "Ga 4p": 8, "Nb 4d": 4, "Ga 4s": 1, "the rest": 4}, "states_at_the_fermi_level_per_eV_per_atom_of_its_element": {"Nb 4d": 0.2, "Ru 4d": 0.94, "Ga 4s": 0.008, "Ga 4p": 0.12}}, "ground_state": {"method": "r²SCAN", "program": "our DFT code", "energy_above_hull_meV_per_atom": 68, "magnetic_order": "antiferromagnetic", "kind_of_order_is_decided_in_this_method": false}, "notes_on_the_results": {"notes": ["Within 1.5 eV of the Fermi level the density of states, per eV and atom and averaged over about 0.1 eV, is highest (1.35) at −1.30 eV. Within 1.5 eV of the Fermi level it is lowest (0.31) at +0.30 eV.", "The remaining notes are on the crystal's structure and ground state.", "The magnetic order is undecided, since the lowest states are too close to rank with confidence. Only some starts reach its moments, and DFT often gives such a metal moments that the real one lacks, so this one's may not be real."]}, "run_times": {"this_property": ["Our DFT code, r²SCAN single point with density of states, 2 runs (20 atoms, 1,323-point k-mesh for the density of states, spin-polarised): 2.3 min (432 k-points) and 3.2 min (867 k-points) on 16 vCPUs (AMD EPYC)."]}}